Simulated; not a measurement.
{"formula": "BaPd2As2", "space_group": "I4/mmm", "property": "sound speeds, the Debye temperature, and rough estimates of the thermal conductivity", "method": {"name": "Christoffel's equation for sound, starting from the crystal as relaxed in BEEF-vdW", "program": "VASP 6.6.1", "run_in": "BEEF-vdW", "by_quantity": ["Debye temperature, longitudinal speed of sound, transverse speed of sound: BEEF-vdW, from the elastic constants"], "in_general": "The elastic constants, from strained cells in the ground state's own method, give the speeds and the Debye temperature. Cahill's model gives the conductivity of a glass, and Slack's formula a rough one for the crystal, with no scattering calculated and the anharmonicity guessed from Poisson's ratio. In our test on 51 measured crystals, with r²SCAN's elastic constants, Slack's was typically off by a factor of 2.6, either way. The ground state's own program gives the stresses. Our own scripts fit the elastic constants to them, and apply the published formulas."}, "caution": "Some of these results are doubtful; see the notes after them.", "structure": {"cell": {"a": 4.583, "c": 10.527}, "sites": [["Ba", "2a", 0, 0, 0], ["Pd", "4d", 0, 0.5, 0.25], ["As", "4e", 0, 0, 0.3715]], "relaxed_in": "BEEF-vdW", "starting_structure": "a calculated one from the Materials Project"}, "values": {"longitudinal_sound_speed_of_a_polycrystal_in_km/s": 3.8, "shear_sound_speed_of_a_polycrystal_in_km/s": 2.05, "Debye_mean_of_the_sound_speeds_in_km/s": 2.27, "highest_sound_speed_in_any_direction_in_km/s": 4.02, "lowest_sound_speed_in_any_direction_in_km/s": 1.69, "acoustic_impedance_of_a_polycrystal_in_MRayl": 28.5, "Debye_temperature_from_the_elastic_constants_in_K": 241, "least_lattice_thermal_conductivity_at_300_K_by_Cahill's_model_in_W/(m_K)": 0.53, "lattice_thermal_conductivity_at_300_K_by_Slack's_formula_in_W/(m_K)": null}, "notes_on_the_results": {"notes": ["Sound, from the elastic constants by VASP's BEEF-vdW: in a polycrystal 3.80 km/s lengthwise and 2.05 in shear, from a bulk modulus of 66.1 GPa, a shear modulus of 31.6 GPa and a density of 7.51 g/cm³. Its acoustic impedance is 28.5 MRayl.", "The three waves' speeds in km/s are 4.00, 2.28 and 1.76 along a; 3.39, 2.28 and 2.28 along c. Over all directions they range from 1.69 to 4.02.", "Debye temperature: 241 K, from a mean speed of 2.27 km/s, which is over the single crystal's directions and weights the slowest waves most.", "Cahill's model gives 0.53 W/(m K) at 300 K for the conductivity that its lattice would have as a glass, which is roughly the least that it could have.", "In BEEF-vdW it is a metal, whose electrons carry and scatter heat, so Slack's estimate is left out.", "A strain moves atoms by up to 0.11 Å, so a constant may depend on the strain's size."]}, "run_times": {"this_calculation": ["The learned potential PET-OMat, finite-difference Hessian to precondition DFT's relaxation, 5 runs (5 atoms): 8 to 11 s each on 4 vCPUs, summing to 46 s.", "VASP, BEEF-vdW relaxation in a fixed cell for the elastic constants, 5 runs (5 atoms, 15×15×15 k-mesh): from 4.7 min (2 steps) to 1.9 h (8 steps) on 16 vCPUs (Intel Xeon), summing to 4.0 h.", "VASP, BEEF-vdW single point for the elastic constants (5 atoms, 15×15×15 k-mesh): 4.1 min on 16 vCPUs (AMD EPYC).", "Together these used 65 vCPU-hours."]}}